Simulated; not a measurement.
{"stack_from_the_bottom_up": "Cu(111) | Sc-terminated Al2Sc(111)", "subject": "The electrical resistance and the adhesion of a clean, sharp join of two conductors, as at the floor of a via in a chip's wiring.", "series": ["Sharp joins with Cu(111) (what changes is the other conductor, and with it the match of the lattices)", "Sharp joins with Sc-terminated Al2Sc(111) (what changes is the other conductor, and with it the match of the lattices)"], "method": {"structure": "Plane-wave PAW r²SCAN in our DFT code, at 0 K, with a smooth cutoff centred on 450 eV and no spin–orbit coupling. The slab has 34 atoms and 23 Å², with vacuum beyond it and a dipole correction. Its crystals share one plane lattice, at which each bulk was relaxed along the normal. Each lead's outer planes keep that bulk's spacing, and the upper ones move as one block. The rest was relaxed with 36 k-points in the plane and 0.2 eV of Gaussian smearing, with spin. The candidate forms were ranked without spin, and only the lowest few were tried with it.", "search": "The learned potentials PET-MAD-XS and PET-MAD proposed forms, in 495 relaxations and short anneals. Those varied each crystal's translation and twin, and the number of each lead's atoms at its face (by whole formula units), which come from or go to its bulk. 2 of 2 independent searches ended within 0.01 J/m² of PET-MAD's lowest. r²SCAN relaxed 4 forms, and the lowest that kept both leads' crystals whole is given, whose start PET-MAD had put 0.01 J/m² over its own. The faces, their terminations and orientation, and the repeat were chosen, and not searched. The interfaces were kept sharp, so mixing and reaction weren't tried.", "resistance": "Landauer transmission at zero bias between two semi-infinite perfect crystals, from plane-wave PAW DFT in our DFT code, in r²SCAN, PBEsol and LAK (the meta-GGA of Lebeda, Aschebrock and Kümmel), all on one structure. The junction's potential comes from a slab of 71 atoms, with about 15 Å or more of each crystal, k-points that span 38 Å or more, a Gaussian smearing of 0.1 eV and no search for lower electronic states. Each crystal's potential comes from a bulk run of its own. The plane waves fade out smoothly around 450 eV in r²SCAN, 360 eV in PBEsol and 570 eV in LAK. The conductance per area, G, is averaged over the electrons' energies at 300 K, with the atoms at rest, and is summed over 202 inequivalent k-points in r²SCAN, on a fixed mesh of 20×20. With G₁ and G₂ the perfect crystals' ballistic conductances, the specific resistance is 1/G − (1/G₁ + 1/G₂)/2, a formula that takes the arriving electrons' directions to be randomised. 1 fΩ m² is 10⁻¹⁵ Ω m².", "adhesion": "The work of adhesion parts two materials. A bare lead is left with a perfect, pure face, for which any atoms come from or go to its bulk. Each half keeps the stack's plane lattice, and was shaken and relaxed by r²SCAN, with no search for reconstructions. The energies are single points with 74 k-points and 0.15 eV of smearing, extrapolated to none, each with a search for lower electronic states, which tries other magnetic orders in r²SCAN only. PBEsol and RPBE use r²SCAN's structures, scaled evenly to their own mean volume of the two leads."}, "checks_and_errors": {"resistance": "This method missed its lab check. On sharp joins of 27 pairs of elemental metals, the main method differed from the resistances measured in cold, mostly sputtered multilayers by a factor of 1.8 on average, with 16 too high, and several off by over threefold. A magnet counted by a quarter of the sum of its two spins' resistances. Without the 4 pairs that mix most in those samples the mean factor was 1.6. Where two pairs' measurements differ by over 75%, it ordered them rightly 83% of the time. Through a layer of h-BN it was many orders of magnitude under the one measurement, whose transferred sheet may not have been in clean contact. We found no usable measurement for a conducting liner, a residue or a compound's join. As a second code, SIESTA with TBtrans repeated 88 of our smaller junctions in PBEsol, on the same structures and by the same formula. Of those, 53 had a liner or residue, and 81 were drawn at random. It gave no result on 2 more. It hadn't finished 2 more. Our DFT code's whole resistance differed from SIESTA's by a median 1.9%, and by at most 17%.", "adhesion": "Works of adhesion missed our lab check, on 12 similar pairs, nearly all with Cu. Clean cells at 0 K differed from the measurements, most of which were made hot, by 99% of their size on average (10 too high).", "our_tests_of_these_stacks": "In 12 stacks, longer leads with refined k-points moved the resistance by under 4%, but by 9% through graphene. In eight, denser k-points moved the work by under 1%. Relaxing 4 Å more of each lead moved the work by up to 3%, and the resistance by up to 4% in six joins and by 5, 9 and 21% through three crystalline films. In 12 joins drawn at random, a search of twice the effort from another seed found a form over 0.01 J/m² lower once, by 0.02 J/m². Another orientation can change both values far more. ", "limits": "A real join is often rough, mixed or contaminated. A small repeat has no widely spaced misfit dislocations, and fixes the crystals' orientation and strain."}, "layers_in_r²SCAN": {"lower Cu": {"crystal": "fcc", "surface_cells": 4, "principal_strains_in_the_plane_percent": [2.8, 2.8], "strain_along_the_normal_percent": -2.0}, "upper Al2Sc": {"crystal": "C15", "surface_cells": 1, "principal_strains_in_the_plane_percent": [-2.7, -2.7], "strain_along_the_normal_percent": 1.3, "least_angle_between_its_closest_rows_and_those_of_the_crystal_below_deg": 0}, "atoms_added_to_the_lower_and_the_upper_lead's_perfect_face": [-1, 0]}, "resistance": {"by_method": {"r²SCAN": {"specific_resistance_fOhm_m2": 1.44, "conductance_per_fOhm_m2": 0.3544, "perfect_crystal's_ballistic_conductance_per_fOhm_m2": {"lower Cu": 1.11, "upper Al2Sc": 0.54}, "percent_of_channels_reflected": {"lower Cu": 68.1, "upper Al2Sc": 34.3}, "percent_that_must_reflect_for_want_of_a_channel_at_the_same_wavevector_of_this_cell": {"lower Cu": 51.0, "upper Al2Sc": 0.0}, "change_in_the_resistance_on_every_other_k_point_percent": -2.9}, "PBEsol": {"specific_resistance_fOhm_m2": 1.44, "conductance_per_fOhm_m2": 0.3545, "perfect_crystal's_ballistic_conductance_per_fOhm_m2": {"lower Cu": 1.11, "upper Al2Sc": 0.538}, "percent_of_channels_reflected": {"lower Cu": 68.0, "upper Al2Sc": 34.1}, "percent_that_must_reflect_for_want_of_a_channel_at_the_same_wavevector_of_this_cell": {"lower Cu": 52.0, "upper Al2Sc": 0.0}, "change_in_the_resistance_on_every_other_k_point_percent": -0.6}, "LAK": {"specific_resistance_fOhm_m2": 1.48, "conductance_per_fOhm_m2": 0.3494, "perfect_crystal's_ballistic_conductance_per_fOhm_m2": {"lower Cu": 1.11, "upper Al2Sc": 0.536}, "percent_of_channels_reflected": {"lower Cu": 68.6, "upper Al2Sc": 34.9}, "percent_that_must_reflect_for_want_of_a_channel_at_the_same_wavevector_of_this_cell": {"lower Cu": 52.0, "upper Al2Sc": 0.0}, "change_in_the_resistance_on_every_other_k_point_percent": -4.0}}, "range_across_methods_as_percent_of_their_mean": 2.7, "what_it_adds_to_a_via_of_10_by_10_nm_in_r²SCAN_ohm": 14.4, "specific_resistance_if_the_join_scattered_every_electron_at_random_from_r²SCAN's_leads_fOhm_m2": 1.38}, "adhesion": {"lower Cu | upper Al2Sc": {"work_of_adhesion_J_m2": {"r²SCAN": 2.98, "PBEsol": 3.15, "RPBE": 2.4}, "work_functions_of_the_parted_faces_in_r²SCAN_eV": {"lower half": 4.72, "upper half": 3.46}}}, "other_low_forms": [{"r²SCAN_energy_over_the_given_form_J_m2": 0.005, "r²SCAN_specific_resistance_fOhm_m2": 1.43}], "bonds_and_charges_in_r²SCAN": {"lower Cu | upper Al2Sc": {"spacing_of_the_two_first_layers_A": 1.17, "their_ranges_of_heights_A": [0.0, 0.0], "pairs_of_the_two_materials": {"Cu-Al": {"shortest_A": 2.43, "within_3.04_A": {"per_nm2": 12.8, "mean_A": 2.43}}, "Cu-Sc": {"shortest_A": 2.85, "within_3.32_A": {"per_nm2": 38.4, "mean_A": 2.87}}}, "atoms_at_the_interface": {"lower Cu": {"Cu": {"atoms": 3, "mean_hirshfeld_moment_muB": 0.0}}, "upper Al2Sc": {"Sc": {"atoms": 1, "mean_hirshfeld_moment_muB": -0.02}}}}, "the leads' deeper relaxed planes": {"lower Cu": {"Cu": {"atoms": 8, "mean_hirshfeld_moment_muB": 0.0}}, "upper Al2Sc": {"Sc": {"atoms": 3, "mean_hirshfeld_moment_muB": 0.01}, "Al": {"atoms": 4, "mean_hirshfeld_moment_muB": 0.0}}}}, "notes": ["r²SCAN found moments of up to 0.8 μB in the stack and 0.8 μB in the upper half, counting the slab's far faces.", "PBEsol found moments of up to 0.4 μB in the stack and 0.2 μB in the upper half, counting the slab's far faces.", "RPBE found moments of up to 0.6 μB in the stack and 0.6 μB in the upper half, counting the slab's far faces."], "structure": {"about": "The relaxed slab. Its first 8 atoms and its next 6 are perfect crystal, which the lower and the upper lead continue.", "cell_A": [[5.2002, 0.0, 0.0], [-2.6001, 4.5035, 0.0], [0.0, 0.0, 33.0]], "atoms_A": [["Cu", 0.0, 3.002, 8.522], ["Cu", 1.3, 0.751, 8.522], ["Cu", 2.6, 3.002, 8.522], ["Cu", 3.9, 0.751, 8.522], ["Cu", -1.3, 3.753, 6.5], ["Cu", 0.0, 1.501, 6.5], ["Cu", 1.3, 3.753, 6.5], ["Cu", 2.6, 1.501, 6.5], ["Al", 3.897, 2.247, 23.097], ["Al", 1.297, 2.247, 23.097], ["Al", 2.597, -0.004, 23.097], ["Sc", 5.197, -0.004, 24.744], ["Al", 2.597, 1.497, 25.307], ["Sc", -0.003, 2.998, 25.87], ["Cu", 3.856, 0.772, 14.536], ["Cu", 2.598, 2.947, 14.536], ["Cu", 1.341, 0.772, 14.536], ["Cu", 2.599, 1.494, 12.519], ["Cu", 1.274, 3.732, 12.583], ["Cu", -0.001, 1.523, 12.583], ["Cu", -1.275, 3.732, 12.584], ["Cu", 1.295, 2.249, 10.534], ["Cu", -0.001, 4.494, 10.534], ["Cu", -1.296, 2.249, 10.534], ["Cu", -2.601, 4.498, 10.557], ["Sc", -0.002, 3.0, 15.703], ["Al", 2.597, 4.494, 16.413], ["Sc", 2.598, 1.499, 17.054], ["Al", 1.302, 3.751, 18.657], ["Al", -1.304, 3.749, 18.654], ["Al", -0.001, 1.492, 18.659], ["Sc", 2.598, 1.497, 20.293], ["Al", -0.003, 2.999, 20.869], ["Sc", -0.003, -0.003, 21.439]]}, "run_times": ["r²SCAN relaxation of a bulk crystal, in our DFT code (1 atoms): 5 s on 8 vCPUs (AMD EPYC).", "r²SCAN relaxation of a bulk crystal, in our DFT code (6 atoms): 13 s on 16 vCPUs (Intel Xeon).", "r²SCAN relaxation of the bulk crystals on their common plane lattice, in our DFT code (6 atoms): 21 s on 16 vCPUs (AMD EPYC).", "search for the stack's forms with the learned potentials PET-MAD-XS and PET-MAD, 2 runs (34 atoms): 158 to 191 s each on 16 vCPUs (AMD EPYC).", "r²SCAN relaxation of the stack, in our DFT code, 6 runs (34 atoms): 48 to 220 s each on 16 vCPUs (AMD EPYC, Intel Xeon).", "r²SCAN single point of a strained bulk crystal, in our DFT code (1 atoms): 16 s on 16 vCPUs (AMD EPYC).", "r²SCAN single point, in our DFT code, 7 runs (15 to 34 atoms): 169 to 689 s each on 16 vCPUs (AMD EPYC, Intel Xeon).", "r²SCAN relaxation of one of the parted halves, in our DFT code, 3 runs (15 to 20 atoms): 19 to 104 s each on 16 vCPUs (AMD EPYC).", "PBEsol relaxation of a bulk crystal, in our DFT code (1 atoms): 5 s on 8 vCPUs (AMD EPYC).", "PBEsol relaxation of a bulk crystal, in our DFT code (6 atoms): 10 s on 16 vCPUs (Intel Xeon).", "PBEsol single point, in our DFT code, 3 runs (15 to 34 atoms): 100 to 141 s each on 16 vCPUs (AMD EPYC, Intel Xeon).", "RPBE relaxation of a bulk crystal, in our DFT code (1 atoms): 5 s on 8 vCPUs (AMD EPYC).", "RPBE relaxation of a bulk crystal, in our DFT code (6 atoms): 11 s on 16 vCPUs (AMD EPYC).", "RPBE single point, in our DFT code, 3 runs (15 to 34 atoms): 54 to 183 s each on 16 vCPUs (AMD EPYC, Intel Xeon).", "PBEsol single point of a strained bulk crystal, in our DFT code (1 atoms): 16 s on 16 vCPUs (AMD EPYC).", "RPBE single point of a strained bulk crystal, in our DFT code (1 atoms): 14 s on 16 vCPUs (AMD EPYC).", "r²SCAN transmission in our DFT code, 2 runs (71 atoms): 335 to 831 s each on 16 vCPUs (AMD EPYC).", "PBEsol transmission in our DFT code (71 atoms): 664 s on 16 vCPUs (AMD EPYC).", "LAK transmission in our DFT code (71 atoms): 601 s on 16 vCPUs (AMD EPYC)."]}